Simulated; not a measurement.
{"formula": "VMoSb4", "space_group": "Cm", "property": "relaxed structure and formation energy", "method": {"name": "r²SCAN", "program": "dft", "known_error": "On magnetic metals in our tests, it missed measured formation enthalpies by 0.08 eV per atom and volumes by 2% on average. Its competing phases and elements may have used one too. Put on one zero, their energies agreed within 0.13 meV per atom in nine of ten, but about one magnetic run in fifty ended in another state."}, "notes": ["A learned potential took the relaxation's first steps, and DFT finished it. No distortion of lower symmetry was looked for, except any that an order of spins or orbitals brings, so the crystal may be unstable against one.", "The values with spin–orbit coupling rest on a further run, with no atom moved and the spins started along c. All the others leave it out.", "The hull is built from a list of measured and predicted phases of these elements, in the same method. Most of those were relaxed by a learned potential and then loosely by DFT, which in a few left the potential's cell as it was.", "In our tests the cohesive energies of 22 transition metals missed by 0.4 eV per atom on average, and a compound carries its elements' errors in proportion.", "The states at the Fermi level are averaged over about 0.1 eV.", "A label such as Sb1 counts that element's sites, in the structure's order.", "The formation energy is relative to bcc V, bcc Mo and rhombohedral Sb.", "Our list of phases has no other structure of this formula, so none was compared.", "r²SCAN can give a metal moments that are too large, or that the real one lacks, and can choose the wrong order."], "values": {"formation_energy_eV_per_atom": -0.061, "energy_above_hull_meV_per_atom": 35, "cohesive_energy_eV_per_atom": 3.47, "band_gap_eV": 0.0, "states_at_fermi_level_per_eV_per_atom": 0.22, "unenhanced_sommerfeld_coefficient_mJ_per_K2_per_mol_of_atoms": 0.51, "density_g_per_cm3": 8.18, "volume_Å3_per_atom": 21.44, "magnetic_order": "antiferromagnetic", "kind_of_order_is_decided_in_this_method": true, "net_moment_μB_per_formula_unit": 0.0, "formation_energy_with_spin_orbit_eV_per_atom": -0.058, "band_gap_with_spin_orbit_eV": 0.0, "states_at_fermi_level_with_spin_orbit_per_eV_per_atom": 0.22, "dimensions_of_bonding": 3, "is_polar": true, "nearest_neighbours_Å": {"V–Sb": 2.73, "Mo–Sb": 2.76}, "neighbours": {"V": "8 Sb at 2.73 to 2.98 Å and 1 Mo at 3.15 Å", "Mo": "8 Sb at 2.76 to 2.99 Å and 1 V at 3.15 Å", "Sb1": "2 Mo at 2.76 Å, 3 Sb (1 at 2.78 and 2 at 2.99 Å) and 1 V at 2.81 Å", "Sb2": "2 V at 2.73 Å, 3 Sb (1 at 2.78 and 2 at 2.99 Å) and 1 Mo at 2.85 Å", "Sb3": "3 Mo (2 at 2.87 and 1 at 2.99 Å), 2 V at 2.87 Å and 3 Sb (1 at 3.18 and 2 at 3.24 Å)", "Sb4": "2 Mo at 2.85 Å, 3 V (2 at 2.88 and 1 at 2.98 Å) and 3 Sb (1 at 3.18 and 2 at 3.24 Å)"}, "shortest_distances_of_other_pairs_Å": {"V–V": 3.58, "Mo–Mo": 3.58}, "lowest_mixture_of_other_formulas": [{"formula": "Sb", "share_of_atoms": 0.444}, {"formula": "V3Sb4", "space_group": "C2/m", "share_of_atoms": 0.389, "formation_energy_eV_per_atom": -0.247, "structure_is_from": "Alexandria"}, {"formula": "Mo", "share_of_atoms": 0.167}], "energy_above_that_mixture_meV_per_atom": 35}, "structure": {"cell": {"a": 10.133, "b": 3.582, "c": 8.223, "beta": 120.46}, "sites": [["V", "2a", 0, 0, 0], ["Mo", "2a", 0.3086, 0, 0.3921], ["Sb", "2a", 0.0058, 0, 0.6617], ["Sb", "2a", 0.3063, 0, 0.7371], ["Sb", "2a", 0.5601, 0, 0.3028], ["Sb", "2a", 0.7511, 0, 0.0928]], "relaxed_in": "r²SCAN", "before_relaxation": {"source": "a guess, made by putting other elements into another crystal's structure, and relaxing or resizing it with learned potentials", "space_group": "Cm", "cell": {"a": 10.109, "b": 3.599, "c": 8.139, "beta": 120.42}, "sites": [["V", "2a", 0, 0, 0], ["Mo", "2a", 0.304, 0, 0.386], ["Sb", "2a", 0.0019, 0, 0.6575], ["Sb", "2a", 0.3057, 0, 0.7391], ["Sb", "2a", 0.5556, 0, 0.2976], ["Sb", "2a", 0.7462, 0, 0.084]]}}, "notes_on_the_results": {"notes": ["The relaxed crystal is itself among the listed phases, one built by analogy with a form of VMoAs₄.", "Its electrons could fill whole bands, but these overlap the next by at least 0.79 eV."]}, "run_times": {"relaxation_and_ground_state": ["The learned potential PET-OMat, first guess at the structure, which DFT may not use (6 atoms): 7 s on 4 vCPUs (AMD EPYC).", "r²SCAN single point, 3 runs (6 atoms): from 11 s (81 k-points, spin-polarised) to 24 s (384 k-points, spin-polarised, light settings) on 4 vCPUs (AMD EPYC), summing to 46 s.", "r²SCAN single point, 12 runs (spin-polarised): from 11 s (6 atoms, 400 k-points, light settings) to 2.0 min (24 atoms, 120 k-points, light settings) on 16 vCPUs (AMD EPYC), summing to 6.8 min.", "r²SCAN relaxation, 3 runs (spin-polarised): from 27 s (6 atoms, 300 k-points, 6 steps) to 68 s (12 atoms, 400 k-points, 6 steps) on 16 vCPUs (AMD EPYC), summing to 2.1 min.", "r²SCAN single point with band energies (12 atoms, 400 k-points, bands at 251 k-points, spin-polarised): 80 s on 16 vCPUs (AMD EPYC).", "r²SCAN single point with density of states (12 atoms, 72 k-points, 576-point k-mesh for the density of states, spin-polarised): 40 s on 16 vCPUs (AMD EPYC).", "r²SCAN+SOC single point with density of states (12 atoms, 72 k-points, 576-point k-mesh for the density of states): 4.8 min on 16 vCPUs (AMD EPYC).", "Together these used 4.2 vCPU-hours."]}}